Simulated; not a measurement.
{"material": "amorphous SiO₂/largely crystalline HfO₂ with an oxide layer of 50% Ba and 50% Y", "family": "dipole layers between amorphous silica and largely crystalline hafnia", "design": {"dopant": "Y", "codopant": "Ba", "share": 50}, "added_cations_1e14_per_cm2": {"Ba": 3.63, "Y": 3.63}, "method": "Learned potentials made this structure. NEP89 quenched the two films, and PET-MAD relaxed them, and then, with every mass set to 25 u, melted the middle of the stack at 5000 K, held it at 3200 K for 4.5 ps, cooled it to 1400 K in 9 ps and then to 100 K, and relaxed it. r²SCAN at 500 eV (PAW, Γ point, dipole correction) then relaxed it for up to 12 steps, towards 0.12 eV/Å. Atoms tagged 0 stayed where the potentials put them, and those tagged 2 moved as one body. The undoped stacks' and crystalline oxides' values were calculated beforehand in the DFT code, with the same PAW files. A threshold shift is the vacuum step of a blank, which is the same stack with a layer of HfO₂, less this stack's.", "check_against_measurements": "This method missed its check: for six elements, differences between mean shifts were 0.32 V off, where 0.25 was allowed and predicting no change gives 0.44. That supports a large change's direction, and not its size. The other quantities are unchecked. No measured shift was compared for Ba. Measured with Y alone, in other stacks: −0.14 V for 0.1 nm of its oxide, and −0.22 V for 0.7 nm (Zheng et al., IEEE Transactions on Electron Devices, 2022).", "limits": "There is no silicon channel, gate metal or fixed charge, and the layer was put at the interface by hand. The potentials have no explicit long-range electrostatics. PET-MAD's energies favour large dipoles more than r²SCAN's do, so it probably exaggerates differences between layers. The slab's free faces can set its gap. The melt's height is fixed by an assumed volume for each oxide, which the added thickness mostly repeats.", "note": "This is one small glass. Its step scatters from glass to glass by 0.6 to 1.2 V, depending on the layer, so only the mean of many is a prediction. A state's shares are as the DFT code divides it among the atoms, and another division would give other shares.", "zero_of_the_shifts": "The blank only adds HfO₂ to HfO₂, which should shift nothing, yet its vacuum step lies 0.26 ± 0.05 V from that of the stack with no layer, for an unknown cause. So the zero of these shifts is unsure by about that much, and those from the blank were mostly more negative than the measured ones.", "threshold_shift_of_all_cells_V": {"mean": -1.091, "standard_error": 0.063, "cells": 128, "mean_from_the_stack_with_no_layer": -0.827}, "r2SCAN": {"vacuum_step_hafnia_less_silica_eV": -0.051, "slab_gap_eV": 3.519, "highest_filled_state_shares": {"O": 0.88, "Si": 0.0, "Hf": 0.0, "Y": 0.01, "Ba": 0.1}, "lowest_empty_state_shares": {"O": 0.68, "Si": 0.27, "Hf": 0.0, "Y": 0.01, "Ba": 0.04}, "threshold_shift_V": -1.771, "largest_force_left_eV_per_angstrom": 0.114, "dopants": {"Ba": {"effective_coordination_number": 4.69, "oxygen_bond_angstrom": 2.667, "share_of_its_oxygens_on_Si": 0.47, "share_of_its_oxygens_on_Hf": 0.47}, "Y": {"effective_coordination_number": 5.13, "oxygen_bond_angstrom": 2.253, "share_of_its_oxygens_on_Si": 0.24, "share_of_its_oxygens_on_Hf": 0.59}}, "Si_O_Si_bridges": 44, "oxygens_on_one_Si": 8, "O_O_bonds": 0}, "structure_from_the_learned_potentials": {"cell_angstrom": [10.5, 10.5, 29.0], "elements": "O O Si O O O O O O Si Si Si Si O O Si O Si O O O Si Si O O Si O O Si O O O O Si O Si Si O O Si O O O O O O O O Si O O O Si O O O O Si Si Si Si O Si Si O O O O O Si O O Hf O O Hf O Hf Hf O O O Hf Hf O O Hf O Hf O Hf O O O Hf O Hf O O O O O Hf O O O O O O O O O O O O O O O O Hf O O Hf Hf O O O Hf O O Hf Hf O O O Hf O O Hf Hf O Hf Hf Hf Y O O Y O O O Ba Ba Ba O Ba O O Y Y O O", "tags": "110010010100100011101110111010101001111001101001011001010110000100111010212121212121211122222212111112212222111211112111111211222211222212212122111111111111111111", "positions_angstrom": [[2.195, 0.624, 11.698], [4.531, 8.44, 9.666], [0.344, 5.976, 5.965], [9.718, 9.804, 5.154], [3.54, 2.794, 12.1], [4.152, 6.838, 7.652], [7.251, 0.693, 5.038], [0.941, 2.97, 12.051], [0.529, 8.757, 7.272], [7.032, 10.49, 11.144], [0.458, 9.596, 8.644], [3.5, 6.407, 6.225], [5.301, 5.469, 11.687], [6.832, 5.11, 6.515], [0.654, 3.058, 7.697], [5.507, 4.121, 6.383], [6.955, 10.45, 9.52], [9.584, 8.683, 11.228], [7.42, 5.324, 8.812], [6.113, 8.684, 7.658], [2.092, 2.402, 9.763], [6.087, 4.336, 9.096], [8.127, 5.794, 16.534], [4.323, 5.068, 5.768], [0.527, 9.195, 11.942], [1.938, 9.57, 11.242], [4.123, 5.208, 12.765], [5.189, 3.599, 7.891], [0.681, 2.065, 9.004], [5.562, 2.706, 5.511], [5.085, 5.15, 10.106], [8.28, 10.356, 7.241], [8.784, 3.479, 11.79], [6.818, 10.139, 7.924], [4.544, 0.043, 5.122], [2.242, 2.217, 11.368], [3.705, 3.755, 13.454], [5.683, 9.724, 11.686], [9.768, 9.035, 9.605], [5.759, 1.071, 5.675], [3.595, 9.379, 7.272], [6.475, 4.398, 12.145], [6.765, 3.107, 9.897], [9.48, 6.137, 6.895], [2.329, 4.026, 14.211], [8.721, 3.647, 7.245], [3.735, 7.748, 5.263], [1.79, 9.38, 9.638], [0.486, 8.895, 5.638], [10.067, 1.896, 10.228], [9.388, 7.202, 11.724], [1.92, 6.02, 6.443], [4.563, 8.34, 8.076], [9.537, 6.563, 16.277], [1.916, 9.595, 5.193], [5.432, 7.11, 11.826], [0.292, 7.362, 5.069], [4.739, 8.486, 11.247], [7.222, 3.107, 11.438], [8.717, 0.44, 5.77], [3.476, 9.358, 5.644], [0.119, 4.393, 5.486], [10.071, 3.192, 6.48], [9.934, 2.285, 11.856], [9.642, 1.796, 5.768], [0.574, 0.648, 8.268], [8.348, 9.7, 11.661], [3.215, 8.703, 11.826], [6.85, 6.825, 16.547], [8.234, 5.179, 7.382], [7.007, 1.515, 11.802], [5.866, 0.78, 7.271], [6.632, 5.884, 22.436], [6.694, 5.622, 20.313], [4.884, 6.997, 22.144], [6.538, 6.916, 18.662], [6.631, 4.511, 23.908], [4.923, 4.168, 19.902], [1.385, 3.22, 23.536], [6.567, 0.375, 20.268], [3.134, 4.511, 23.906], [6.724, 3.061, 20.062], [8.384, 8.47, 23.531], [3.104, 1.643, 18.49], [1.386, 9.725, 21.949], [1.476, 0.278, 18.32], [8.424, 4.139, 19.826], [1.256, 2.796, 18.198], [3.132, 5.884, 22.433], [3.133, 9.761, 23.908], [10.134, 0.637, 22.432], [10.133, 4.513, 23.908], [3.134, 2.07, 23.962], [6.634, 7.32, 23.96], [1.444, 9.408, 19.8], [1.385, 4.475, 21.952], [10.173, 6.868, 18.565], [10.073, 5.616, 20.233], [5.142, 5.372, 18.321], [6.23, 9.671, 15.188], [1.226, 5.399, 18.266], [8.382, 4.475, 21.953], [8.384, 3.22, 23.535], [10.102, 0.322, 20.232], [10.134, 2.072, 23.96], [3.133, 7.32, 23.958], [4.884, 1.748, 22.145], [10.134, 7.323, 23.959], [10.322, 3.837, 15.364], [10.193, 8.313, 20.029], [6.542, 8.38, 20.068], [8.382, 9.725, 21.948], [4.807, 7.95, 18.183], [8.478, 2.752, 18.179], [4.834, 0.308, 18.127], [3.193, 0.362, 20.27], [8.383, 6.999, 22.144], [8.387, 7.966, 18.39], [3.156, 5.593, 20.17], [6.692, 1.603, 18.558], [3.135, 8.314, 19.994], [10.115, 3.026, 20.092], [10.139, 1.463, 18.48], [6.633, 0.634, 22.435], [3.082, 3.072, 19.977], [4.961, 2.818, 18.373], [10.133, 9.763, 23.901], [1.385, 8.47, 23.532], [4.883, 9.722, 21.95], [1.385, 1.752, 22.145], [8.37, 9.42, 19.876], [1.313, 4.127, 19.853], [4.884, 4.473, 21.95], [6.634, 2.07, 23.961], [6.634, 9.761, 23.906], [4.884, 8.468, 23.534], [1.402, 7.914, 18.184], [8.383, 1.751, 22.144], [3.133, 0.634, 22.436], [3.115, 6.722, 18.433], [1.383, 7.0, 22.143], [4.809, 9.496, 19.758], [10.133, 5.885, 22.436], [4.884, 3.219, 23.534], [4.911, 0.754, 15.556], [7.537, 4.523, 15.731], [4.836, 3.109, 14.403], [5.248, 3.961, 16.458], [3.312, 5.749, 16.587], [3.302, 9.997, 15.034], [9.942, 1.056, 16.463], [4.53, 7.849, 15.019], [10.327, 5.445, 13.292], [1.377, 0.979, 14.698], [8.301, 5.43, 18.181], [8.417, 9.212, 15.985], [9.644, 1.454, 13.176], [8.266, 0.177, 18.319], [8.662, 2.568, 15.591], [1.714, 4.144, 16.368], [6.562, 2.026, 16.483], [3.242, 2.36, 16.534]]}, "structure_after_r2SCAN": {"cell_angstrom": [10.5, 10.5, 29.0], "elements": "O O Si O O O O O O Si Si Si Si O O Si O Si O O O Si Si O O Si O O Si O O O O Si O Si Si O O Si O O O O O O O O Si O O O Si O O O O Si Si Si Si O Si Si O O O O O Si O O Hf O O Hf O Hf Hf O O O Hf Hf O O Hf O Hf O Hf O O O Hf O Hf O O O O O Hf O O O O O O O O O O O O O O O O Hf O O Hf Hf O O O Hf O O Hf Hf O O O Hf O O Hf Hf O Hf Hf Hf Y O O Y O O O Ba Ba Ba O Ba O O Y Y O O", "tags": "110010010100100011101110111010101001111001101001011001010110000100111010212121212121211122222212111112212222111211112111111211222211222212212122111111111111111111", "positions_angstrom": [[2.306, 0.627, 11.623], [4.521, 8.49, 9.65], [0.344, 5.976, 5.965], [9.718, 9.804, 5.154], [3.585, 2.909, 11.846], [4.152, 6.838, 7.652], [7.251, 0.693, 5.038], [0.966, 2.906, 11.977], [0.529, 8.757, 7.272], [7.015, 10.555, 11.132], [0.458, 9.596, 8.644], [3.5, 6.407, 6.225], [5.379, 5.564, 11.6], [6.832, 5.11, 6.515], [0.654, 3.058, 7.697], [5.507, 4.121, 6.383], [6.949, 10.479, 9.507], [9.57, 8.759, 11.215], [7.441, 5.342, 8.804], [6.113, 8.684, 7.658], [2.1, 2.38, 9.677], [6.102, 4.352, 9.074], [8.187, 5.733, 16.121], [4.323, 5.068, 5.768], [0.524, 9.29, 11.911], [1.961, 9.579, 11.214], [4.186, 5.306, 12.644], [5.189, 3.599, 7.891], [0.671, 2.063, 8.983], [5.562, 2.706, 5.511], [5.113, 5.214, 10.036], [8.28, 10.356, 7.241], [8.816, 3.507, 11.749], [6.818, 10.139, 7.924], [4.544, 0.043, 5.122], [2.278, 2.216, 11.271], [3.733, 3.821, 13.225], [5.652, 9.811, 11.655], [9.752, 9.062, 9.586], [5.759, 1.071, 5.675], [3.595, 9.379, 7.272], [6.55, 4.502, 12.052], [6.794, 3.128, 9.859], [9.48, 6.137, 6.895], [2.339, 4.097, 13.919], [8.721, 3.647, 7.245], [3.735, 7.748, 5.263], [1.788, 9.352, 9.615], [0.486, 8.895, 5.638], [10.038, 1.913, 10.176], [9.367, 7.298, 11.742], [1.92, 6.02, 6.443], [4.563, 8.34, 8.076], [9.581, 6.51, 15.809], [1.916, 9.595, 5.193], [5.521, 7.196, 11.75], [0.292, 7.362, 5.069], [4.751, 8.545, 11.225], [7.25, 3.162, 11.401], [8.717, 0.44, 5.77], [3.476, 9.358, 5.644], [0.119, 4.393, 5.486], [10.071, 3.192, 6.48], [9.944, 2.295, 11.804], [9.642, 1.796, 5.768], [0.574, 0.648, 8.268], [8.343, 9.784, 11.636], [3.214, 8.68, 11.794], [6.904, 6.753, 16.145], [8.234, 5.179, 7.382], [6.988, 1.581, 11.783], [5.866, 0.78, 7.271], [6.68, 5.816, 22.036], [6.761, 5.563, 19.907], [4.931, 6.929, 21.745], [6.594, 6.855, 18.263], [6.678, 4.443, 23.508], [4.976, 4.108, 19.513], [1.432, 3.152, 23.136], [6.604, 0.306, 19.876], [3.181, 4.443, 23.507], [6.772, 2.999, 19.68], [8.431, 8.402, 23.132], [3.154, 1.581, 18.129], [1.433, 9.658, 21.549], [1.52, 0.214, 17.914], [8.471, 4.081, 19.436], [1.313, 2.725, 17.852], [3.179, 5.816, 22.033], [3.18, 9.693, 23.508], [10.181, 0.569, 22.032], [10.18, 4.446, 23.509], [3.181, 2.002, 23.563], [6.681, 7.252, 23.561], [1.491, 9.348, 19.398], [1.432, 4.407, 21.552], [10.224, 6.812, 18.19], [10.109, 5.552, 19.835], [5.213, 5.31, 17.93], [6.306, 9.624, 14.877], [1.285, 5.35, 17.904], [8.429, 4.407, 21.553], [8.431, 3.152, 23.136], [10.155, 0.246, 19.84], [10.181, 2.004, 23.56], [3.18, 7.252, 23.558], [4.931, 1.681, 21.745], [10.181, 7.255, 23.56], [10.392, 3.756, 15.124], [10.248, 8.241, 19.64], [6.594, 8.311, 19.665], [8.429, 9.657, 21.548], [4.86, 7.889, 17.784], [8.528, 2.696, 17.812], [4.905, 0.246, 17.735], [3.24, 0.294, 19.865], [8.43, 6.932, 21.744], [8.446, 7.906, 17.989], [3.214, 5.534, 19.782], [6.746, 1.542, 18.187], [3.181, 8.252, 19.593], [10.159, 2.964, 19.727], [10.178, 1.409, 18.125], [6.68, 0.566, 22.035], [3.134, 3.017, 19.603], [5.0, 2.75, 17.998], [10.18, 9.695, 23.502], [1.432, 8.402, 23.132], [4.93, 9.654, 21.551], [1.432, 1.684, 21.745], [8.418, 9.348, 19.484], [1.357, 4.062, 19.483], [4.932, 4.405, 21.55], [6.681, 2.002, 23.561], [6.681, 9.693, 23.507], [4.931, 8.4, 23.134], [1.441, 7.867, 17.779], [8.43, 1.683, 21.744], [3.18, 0.566, 22.036], [3.15, 6.672, 18.062], [1.43, 6.932, 21.743], [4.865, 9.428, 19.357], [10.18, 5.818, 22.036], [4.932, 3.151, 23.134], [4.972, 0.672, 15.244], [7.616, 4.461, 15.314], [4.873, 3.12, 14.103], [5.373, 3.91, 16.107], [3.36, 5.713, 16.232], [3.374, 9.891, 14.76], [9.962, 0.97, 16.135], [4.612, 7.746, 14.794], [10.418, 5.488, 13.229], [1.438, 0.828, 14.565], [8.376, 5.375, 17.759], [8.494, 9.164, 15.581], [9.607, 1.454, 13.101], [8.306, 0.116, 17.947], [8.727, 2.475, 15.209], [1.798, 4.071, 16.063], [6.627, 1.983, 16.113], [3.273, 2.256, 16.158]]}, "run_times": ["melt and quench of 2 cells with the learned potential PET-MAD, 64 runs (162 atoms): 2,029 to 4,530 s each on 4 vCPUs (AMD EPYC, Intel Xeon).", "r²SCAN relaxation, 128 runs (162 atoms): 105 to 1,453 s each on 16 vCPUs (AMD EPYC, Intel Xeon).", "HSE06 single point, 4 runs (162 atoms): 361 to 460 s each on 16 vCPUs (AMD EPYC)."]}